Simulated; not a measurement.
{"formula": "FrEuMo2O8", "space_group": "P-3m1", "property": "relaxed structure and formation energy", "method": {"name": "r²SCAN+U (U = 2.7 eV on Mo)", "program": "dft", "known_error": "On oxides and halides with a U in our tests, it missed measured formation enthalpies by 0.03 eV per atom and volumes by 1% on average."}, "notes": ["DFT took every step of the relaxation. No distortion of lower symmetry was looked for, except any that an order of spins or orbitals brings, so the crystal may be unstable against one.", "The values with spin–orbit coupling rest on a further run, with no atom moved and the spins started along c. All the others leave it out.", "The hull is built from a list of measured and predicted phases of these elements, in the same method. Most of those were relaxed by a learned potential and then loosely by DFT, which in a few left the potential's cell as it was.", "The energies of the metals with a U, and of O₂, F₂ and Cl₂, each have a shift that is fitted to measured formation enthalpies.", "A label such as O1 counts that element's sites, in the structure's order.", "Nearly all the compounds of Fr from which the hull is built are copies of like elements' compounds, so a missing competing phase is likelier than usual.", "r²SCAN puts Eu's filled 4f levels too high, which narrows the gap of a compound of divalent Eu or closes it, and its volume can be 5% too small. It also binds trivalent Eu too weakly, by about 0.6 eV for each Eu atom beyond its usual error, in our test against measurement.", "Francium has no stable isotope, so this crystal is radioactive.", "Beside the open 4f shell of trivalent Ce, Eu or Yb, the gap in r²SCAN+U usually opens at the 4f levels, and was 4 to 8 times too narrow in our tests on five oxides.", "r²SCAN+U can choose the wrong magnetic order, or give one to a crystal that really has none."], "caution": "Some of these results are doubtful; see the notes after them.", "structure": {"cell": {"a": 6.07, "c": 8.462}, "sites": [["Fr", "1a", 0, 0, 0], ["Eu", "1b", 0, 0, 0.5], ["Mo", "2d", "1/3", "2/3", 0.2667], ["O", "2d", "1/3", "2/3", 0.0632], ["O", "6i", 0.1728, 0.8272, 0.3341]], "relaxed_in": "r²SCAN+U (U = 2.7 eV on Mo)", "before_relaxation": {"source": "a guess, made by putting other elements into another crystal's structure, with its cell estimated from like compounds, by learned potentials and a fit to DFT's volumes", "space_group": "P-3m1", "cell": {"a": 6.112, "c": 8.442}, "sites": [["Fr", "1a", 0, 0, 0], ["Eu", "1b", 0, 0, 0.5], ["Mo", "2d", "1/3", "2/3", 0.2642], ["O", "2d", "1/3", "2/3", 0.0595], ["O", "6i", 0.1726, 0.8274, 0.3313]]}}, "values": {"formation_energy_eV_per_atom": -2.355, "energy_above_hull_meV_per_atom": 29, "band_gap_eV": 0.75, "gap_is_direct": false, "least_direct_gap_eV": 0.84, "density_g_per_cm3": 4.27, "volume_Å3_per_atom": 22.5, "magnetic_order": "ferromagnetic", "kind_of_order_is_decided_in_this_method": false, "net_moment_μB_per_formula_unit": 6.0, "formation_energy_with_spin_orbit_eV_per_atom": -2.36, "band_gap_with_spin_orbit_eV": 0.68, "dimensions_of_bonding": 3, "is_polar": false, "nearest_neighbours_Å": {"Mo–O": 1.72, "Eu–O": 2.3, "Fr–O": 3.36}, "neighbours": {"Fr": "12 O (6 at 3.36 and 6 at 3.54 Å)", "Eu": "6 O at 2.30 Å [EuO₆ octahedron, angles 87 to 93°]", "Mo": "4 O (1 at 1.72 and 3 at 1.78 Å) [MoO₄ tetrahedron]", "O1": "1 Mo at 1.72 Å and 3 Fr at 3.54 Å", "O2": "1 Mo at 1.78 Å, 1 Eu at 2.30 Å and 1 Fr at 3.36 Å"}, "lowest_mixture_of_other_formulas": [{"formula": "Fr2Mo2O7", "space_group": "P-1", "share_of_atoms": 0.458, "formation_energy_eV_per_atom": -2.104, "structure_is_by_analogy": true}, {"formula": "Eu2Mo3O12", "space_group": "C2/c", "share_of_atoms": 0.354, "formation_energy_eV_per_atom": -2.421, "structure_is_from": "the Materials Project"}, {"formula": "Eu2MoO6", "space_group": "C2/c", "share_of_atoms": 0.188, "formation_energy_eV_per_atom": -2.806, "structure_is_from": "Alexandria"}], "energy_above_that_mixture_meV_per_atom": -7}, "notes_on_the_results": {"notes": ["Through its 6 O, Eu shares corners with 6 Mo. Through its 4 O, Mo shares corners with 3 Eu. That count leaves out Fr.", "The formation energy is relative to bcc Fr (a calculated form, as the solid has never been made), distorted bcc Eu (antiferromagnetic in r²SCAN), Mo's fitted energy and O₂'s fitted energy.", "The crystal lies 29 meV per atom above another structure of this formula, one built by analogy with a form of CsEuMo₂O₈, in space group Pccm. That structure has a formation energy of −2.384 eV per atom and 16.8 Å³ per atom, and is listed with 24 atoms in its primitive cell. On its own mesh of k-points, that structure's gap is 0.5 eV in r²SCAN+U (a full calculation may find another magnetic order, and a gap that differs by about 1 eV).", "The relaxed crystal is itself among the listed phases, one built by analogy with a form of CsYMo₂O₈.", "Its Eu has a moment of about 6 μB, which marks it as trivalent, or nearly so. The real trivalent ion has no moment in its ground state, since its orbital moment, which is left out here, cancels its spin. r²SCAN+U also puts its one empty majority-spin 4f level at or just above the Fermi level, which closes any real gap or makes it far too narrow.", "The magnetic order is undecided, since the lowest states are too close to rank with confidence.", "The gap depends on the order: in r²SCAN+U and on the same k-points, another state, with opposed spins and no net moment, has a gap that is 0.07 eV wider.", "A distortion to a lower symmetry strains the crystal by up to 1.1% and shifts atoms by up to 0.06 Å, which is averaged out in the structure that is given.", "Occupations of the d shells' natural orbitals, out of 1 for each spin, with U = 2.7 eV on Mo: Mo, 0.41, 0.40 × 2, 0.39, 0.38 in both spins.", "The band gap is indirect, from L to Γ. Both edges of the gap belong to the majority spin. The least direct gap within one spin lies at L."]}, "run_times": {"relaxation_and_ground_state": ["r²SCAN+U single point, 4 runs (12 atoms, spin-polarised): from 43 s (100 k-points, light settings) to 85 s (144 k-points) on 4 vCPUs (Intel Xeon), summing to 3.9 min.", "r²SCAN+U single point, 8 runs (spin-polarised): from 18 s (24 atoms, 50 k-points, light settings) to 3.2 min (24 atoms, 72 k-points) on 16 vCPUs, summing to 8.6 min.", "r²SCAN+U relaxation, 4 runs (spin-polarised): from 96 s (12 atoms, 144 k-points, 6 steps) to 3.7 min (24 atoms, 45 k-points, 8 steps) on 16 vCPUs (Intel Xeon), summing to 9.8 min.", "r²SCAN+U single point with band energies, 2 runs (12 atoms, 144 k-points, spin-polarised): 73 s (bands at 40 k-points) and 87 s (bands at 137 k-points) on 16 vCPUs (Intel Xeon).", "r²SCAN+U single point with band energies (12 atoms, 48 k-points, bands at 15 k-points, spin-polarised): 2.2 min on 4 vCPUs (Intel Xeon).", "r²SCAN+U+SOC single point with band energies (12 atoms, 48 k-points, bands at 15 k-points): 3.4 min on 16 vCPUs (Intel Xeon).", "Together these used 6.9 vCPU-hours."]}}